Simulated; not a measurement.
{"formula": "Mg8Au2Ga", "space_group": "Immm", "property": "relaxed structure and formation energy", "method": {"name": "r²SCAN", "program": "our DFT code", "known_error": "On alloys and other crystals with few anions or none in our tests, it missed measured formation enthalpies by 0.05 eV per atom and volumes by 1.5% on average. Its competing phases and elements may have used any of our builds. Put on one zero, their energies agreed within 0.13 meV per atom in nine of ten, but about one magnetic run in fifty ended in another state."}, "notes": ["A learned potential took the relaxation's first steps, and DFT finished it. No distortion of lower symmetry was looked for, except any that an order of spins or orbitals brings, so the crystal may be unstable against one.", "The values with spin–orbit coupling rest on a further run, with no atom moved. All the others leave it out. In our tests on six compounds, our DFT code and VASP differed by 0.01 eV per atom on average in the coupling's effect on the formation energy.", "The hull is built from a list of measured and predicted phases of these elements, in the same method. Most of those were relaxed by a learned potential and then loosely by DFT, which in a few left the potential's cell as it was.", "In our tests the cohesive energies of 22 transition metals missed by 0.4 eV per atom on average, and a compound carries its elements' errors in proportion.", "The states at the Fermi level are averaged over about 0.1 eV.", "A label such as Mg1 counts that element's sites, in the structure's order.", "The formation energy is relative to hcp Mg, fcc Au and α-Ga."], "values": {"formation_energy_eV_per_atom": -0.326, "energy_above_hull_meV_per_atom": 32, "cohesive_energy_eV_per_atom": 2.45, "band_gap_eV": 0.0, "states_at_fermi_level_per_eV_per_atom": 0.28, "unenhanced_sommerfeld_coefficient_mJ_per_K2_per_mol_of_atoms": 0.65, "density_g_per_cm3": 5.07, "volume_Å3_per_atom": 19.59, "magnetic_order": "none", "formation_energy_with_spin_orbit_eV_per_atom": -0.338, "band_gap_with_spin_orbit_eV": 0.0, "states_at_fermi_level_with_spin_orbit_per_eV_per_atom": 0.28, "dimensions_of_bonding": 3, "is_polar": false, "nearest_neighbours_Å": {"Mg–Au": 2.78, "Mg–Ga": 2.87, "Mg–Mg": 2.91}, "neighbours": {"Mg1": "2 Au at 2.87 Å, 7 Mg (1 at 2.91, 2 at 2.99 and 4 at 3.14 Å) and 2 Ga at 3.03 Å", "Mg2": "8 Mg (2 at 2.92, 4 at 2.96 and 2 at 2.99 Å), 2 Au at 3.13 Å and 2 Ga at 3.18 Å", "Mg3": "3 Au (2 at 2.78 and 1 at 2.90 Å), 1 Ga at 2.87 Å and 6 Mg at 2.92 to 3.15 Å", "Au": "10 Mg at 2.78 to 3.13 Å", "Ga": "12 Mg (4 at 2.87, 4 at 3.03 and 4 at 3.18 Å) [cuboctahedron]"}, "lowest_mixture_of_other_formulas": [{"formula": "Mg3Au", "space_group": "P6_3cm", "share_of_atoms": 0.727, "formation_energy_eV_per_atom": -0.434, "structure_is_from": "the Materials Project"}, {"formula": "Mg2Ga", "space_group": "P-62c", "share_of_atoms": 0.273, "formation_energy_eV_per_atom": -0.154, "structure_is_from": "the Materials Project"}], "energy_above_that_mixture_meV_per_atom": 32}, "structure": {"cell": {"a": 4.549, "b": 6.93, "c": 13.675}, "sites": [["Mg", "4g", 0, 0.2897, 0], ["Mg", "4i", 0, 0, 0.1622], ["Mg", "8l", 0, 0.2271, 0.3417], ["Au", "4j", 0.5, 0, 0.3193], ["Ga", "2b", 0, 0.5, 0.5]], "relaxed_in": "r²SCAN", "before_relaxation": {"source": "a calculated one from the Alexandria database", "space_group": "Immm", "cell": {"a": 4.627, "b": 6.81, "c": 13.995}, "sites": [["Mg", "4g", 0, 0.2847, 0], ["Mg", "4i", 0, 0, 0.1667], ["Mg", "8l", 0, 0.2285, 0.345], ["Au", "4j", 0.5, 0, 0.3183], ["Ga", "2b", 0, 0.5, 0.5]]}}, "notes_on_the_results": {"notes": ["Another structure of this formula, one from Alexandria in space group C2/m, is level with the crystal, and its volume is about 2% larger.", "No moments survive from a start with parallel spins."]}, "run_times": {"relaxation_and_ground_state": ["The learned potential PET-MAD, first guess at the structure, which DFT may not use (11 atoms): 13 s on 4 vCPUs (AMD EPYC).", "Our DFT code, r²SCAN single point, 4 runs (11 atoms): from 8 s (144 k-points, light settings) to 24 s (432 k-points) on 4 vCPUs (AMD EPYC), summing to 57 s.", "Our DFT code, r²SCAN relaxation, 2 runs (11 atoms): 7 s (192 k-points, 4 steps) and 17 s (432 k-points, 7 steps) on 16 vCPUs (AMD EPYC).", "Our DFT code, r²SCAN single point with band energies (11 atoms, 192 k-points, bands at 175 k-points): 13 s on 16 vCPUs (AMD EPYC).", "Our DFT code, r²SCAN single point with density of states (11 atoms, 135 k-points, 1,080-point k-mesh for the density of states): 9 s on 16 vCPUs (AMD EPYC).", "Our DFT code, r²SCAN+SOC single point with density of states (11 atoms, 135 k-points, 1,080-point k-mesh for the density of states): 33 s on 16 vCPUs (AMD EPYC).", "Together these used 26 vCPU-minutes."]}}